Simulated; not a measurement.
{"formula": "SnSe", "space_group": "Pnma", "property": "point defect", "of": {"defect": "Li on Sn's site"}, "method": {"name": "DD-RSH-CAM supercell at one k-point, with the atoms held where r²SCAN+rVV10 left them after a search in PBEsol, and corrected for its size", "program": "VASP 6.6.1, with our DFT code for the band gap and the permittivities, and pydefect 0.10.1 for the correction", "known_error": "Four deep acceptors' levels were 0.4 to 1.2 eV deeper than measured."}, "notes": ["Charges from +1 to −1 were calculated, in a supercell of 48 atoms whose images lie 10.0 Å apart. There, at one mean-value k-point, away from Γ, VASP relaxed eight defect structures with PBEsol, and then, with r²SCAN+rVV10, the best at each charge that the defect held. A relaxation stops, often at its first step in the second functional, once it is predicted to gain under 4 meV more in the first or 8 meV in the second, and that gain is counted. One that runs out of steps may have up to 50 meV left. The size correction (after Kumagai and Oba) uses a static permittivity of 26 to 37 by axis.", "Only the nearest neighbours are listed, so longer bonds may be left out.", "A shallow level's depth isn't the hybrid's own, since the model takes its mass and permittivity from the study in r²SCAN."], "caution": "Some of these results are doubtful; see the notes after them.", "structure": {"cell": {"a": 11.528, "b": 4.121, "c": 4.577}, "sites": [["Sn", "4c", 0.1179, 0.25, 0.1162], ["Se", "4c", 0.3536, 0.25, 0.0145]], "relaxed_in": "r²SCAN+rVV10", "starting_structure": "a calculated one from the Open Quantum Materials Database"}, "values": {"host_band_gap_eV": 0.97, "stable_charges": [0, -1], "transition_levels": [{"charges": "0/-1", "above_valence_band_eV": 0.0, "below_conduction_band_eV": 0.97, "kind": "shallow acceptor"}]}, "ground_state": {"method": "r²SCAN+rVV10", "program": "our DFT code", "energy_above_hull_meV_per_atom": 0, "magnetic_order": "none"}, "notes_on_the_results": {"notes": ["VASP then ran DD-RSH-CAM on two of the defect's structures and on the perfect cell, with the atoms held. Those are the states that were stable in r²SCAN or might become so, and the hybrid hasn't tested any other charge. The valence-band top is the perfect cell's highest level, moved by r²SCAN's step from its k-point to the true top, and the gap of 1.0 eV is DD-RSH-CAM's by our DFT code. These values leave out spin–orbit coupling, which narrows the ground state's gap by 0.03 eV. DD-RSH-CAM's share of exact exchange falls from 100% at short range to 7% at long range, which is the inverse of the crystal's electronic permittivity, and is half way between at 0.4 Å.", "As the Fermi level rises through the gap, the defect's charge goes from 0 to −1. (0/−1) is shallow: no deeper state of its hole was found, and a hydrogen-like model with a calculated band mass of 0.38 free-electron masses binds it by under 0.01 eV. No positive state was found to be stable in the gap.", "Counting from the valence-band top, the study from r²SCAN+rVV10's energies, in HSE06's gap of 1.0 eV, has (0/−1) shallow, under 0.01 eV from the valence-band top by a hydrogen-like model.", "At a charge of −1, it has 3 Se at 2.54 Å, where Sn had 3 Se at 2.77 Å, and lies 0.5 Å off the site.", "In DD-RSH-CAM some of the charge is in a band at a charge of 0, so that state is left out.", "These further numbers aren't settled. A state at a charge of 0 isn't counted, since some of the charge is in a band. If it is counted, then by DD-RSH-CAM's own states, at 0 and −1, (0/−1) lies 0.19 eV above the valence-band top. The energy of so spread a hole depends on the cell. At its one k-point, the perfect crystal's highest filled level lies 0.08 eV below the valence-band top, and the hole gains up to 0.12 eV by exchange with itself.", "The remaining notes are on the crystal's structure and ground state.", "The crystal's relaxation began in space group Pmc2_1 with 8 atoms in the primitive cell, and ended within 0.03 Å of the higher symmetry of space group Pnma.", "At its size, the gap in r²SCAN+rVV10 is typically 20 to 40% too narrow, by our tests, and can be under half the real one."]}, "run_times": {"this_property": ["Our DFT code, r²SCAN DFPT permittivity and Born charges with their ground state (8 atoms, 100 k-points, 440-point k-mesh for the density and further k-points of its own for the field's response): 76 s on 16 vCPUs (AMD EPYC).", "Our DFT code, RPA@r²SCAN dielectric matrix at one q-point with its ground state (8 atoms, 4 k-points, 907 empty bands, 150 eV screening cutoff): 15 s on 16 vCPUs (AMD EPYC).", "Our DFT code, DD-RSH-CAM single point (8 atoms, 72 k-points): 73 s on 16 vCPUs (Intel Xeon).", "Our DFT code, DD-RSH-CAM's screened stand-in single point with band energies (8 atoms, 72 k-points, bands at 5 k-points): 3.0 min on 16 vCPUs (Intel Xeon).", "Our DFT code, r²SCAN single point, 2 runs (8 atoms): 8 s (48 k-points) and 13 s (192 k-points) on 4 vCPUs (AMD EPYC).", "Our DFT code, r²SCAN single point with band energies, 3 runs (8 atoms, 48 k-points): from 11 s (bands at 27 k-points) to 17 s (bands at 50 k-points) on 4 vCPUs (AMD EPYC), summing to 45 s.", "Our DFT code, HSE06 single point with band energies (8 atoms, 72 k-points, bands at 5 k-points): 94 s on 16 vCPUs (AMD EPYC).", "Our DFT code, r²SCAN single point with band energies (8 atoms, 96 k-points, bands at 4 k-points): 16 s on 4 vCPUs (Intel Xeon).", "Our DFT code, r²SCAN DFPT Γ-point phonons, permittivity and Born charges with their ground state (8 atoms, 100 k-points, 440-point k-mesh for the density and further k-points of its own for the field's response): 2.2 min on 16 vCPUs (AMD EPYC).", "pydefect, finite-size charge corrections, 8 runs: 2 to 3 s each on 4 vCPUs (AMD EPYC), summing to 19 s.", "Its runs, timed or not, include those on the perfect crystal, and the semilocal search for the defect's structures."]}}